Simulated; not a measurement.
{"material": "amorphous Sb₃₀Ge₁₁Se₅₉", "family": "infrared chalcogenide glasses", "design": {"base": "Se", "second": "Sb", "second_percent": 30, "third": "Ge", "third_percent": 11, "fourth": null, "fourth_percent": 0}, "nominal_atomic_percent": {"Ge": 11.0, "Sb": 30.0, "Se": 59.0}, "method": "One cell of this glass, which learned potentials quenched from the melt and DFT then relaxed. One cell's values scatter about the glass's. The melts were cooled under a load, which was chosen to bring six trial glasses near their measured densities. So fast a quench leaves more disorder than a real glass has, and the composition may really crystallise or unmix. VASP then calculated the cells in r²SCAN+rVV10 at one k-point, without spin. A cell counts as relaxed if no force is over 0.15 eV/Å. A learned potential proposes how the ions follow a strain or a field, and directions in which it slides are pinned. That can leave one cell's modulus a fifth too high. The moduli are Voigt's averages, an upper bound. Neighbours are counted within 0.4 Å of the sum of their covalent radii but not across four-membered rings, and their means are over the atoms. The mean bond length averages each kind of bond's median. The formation energy is from the elements' crystals and molecules, whose runs had their own cutoff and k-meshes, with no correction. The electrons' responses are plain r²SCAN's. The spectrum is of independent electrons on a finer mesh, with the empty bands raised by HSE06's shift. Tauc's line is fitted where α is 100,000 to 400,000 per cm. The index is at 1550 nm, from that spectrum alone. The index leaves out the defects' absorption, below the Tauc gap or under 0.25 eV in r²SCAN. A nearly gapless cell's index can be a fifth from the others'.", "check_against_measurements": {"summary": "Against measurements on chalcogenide films and glasses, this method's mean error, and its root-mean-square error in a change, were: density 3% low and 4% (32 cases, and 1 with no value); Young's modulus 14% low and 20% (32 cases); index 7% high and 11% (18 cases); dielectric constant κ 4% high and 24% (8 cases, and 2 with no value); Tauc gap 22% low and 29% (27 cases). Over amorphous materials of all sorts, they were 1% high and 2% for 50 bond lengths, and 1% high and 13% for 53 coordination numbers. Between like materials the Tauc gap did no better than predicting no change. There were too few cases to judge dielectric constant κ. No formation energy or thermal conductivity was compared.", "properties": {"density": {"bar": "met", "least_change_taken_as_resolved": "10%"}, "Young's modulus": {"bar": "missed, with an error in a change of 20%, against a bar of 13% and 44% for predicting no change", "least_change_taken_as_resolved": "22%"}, "refractive index": {"bar": "missed, with an error in a change of 11%, against a bar of 3.5% and 22% for predicting no change", "least_change_taken_as_resolved": "13%"}, "mean bond length": {"bar": "missed, with an error in a change of 2.7% among films, against a bar of 2% and 22% for predicting no change", "least_change_taken_as_resolved": "4%"}, "mean coordination number": {"bar": "missed, with an error in a change of 13% (15% among films), against a bar of 10% and 69% for predicting no change", "least_change_taken_as_resolved": "17%"}}, "failed": {"Tauc gap, between like materials": "an error in a change of 29%, against a bar of 9% and 24% for predicting no change"}}, "atoms_in_the_cell": {"Ge": 11, "Sb": 30, "Se": 59}, "density_g_per_cm3": 4.812, "youngs_modulus_gpa": 15.188, "mean_coordination": 2.52, "mean_bond_length_angstrom": 2.567, "formation_energy_ev_per_atom": -0.17, "static_dielectric_constant": 15.094, "refractive_index": 2.996, "tauc_gap_ev": 1.378, "bulk_modulus_gpa": 12.231, "shear_modulus_gpa": 5.873, "electronic_dielectric_constant": 8.55, "hse06_gap_between_levels_at_gamma_ev": 1.167, "failures": [], "structure_from_the_learned_potential": {"cubic_cell_side_angstrom": 14.332, "positions_angstrom": {"Ge": [[4.606, 7.862, 13.935], [9.147, 1.472, 1.183], [8.651, 6.206, 1.936], [3.422, 11.404, 2.977], [13.607, 8.024, 12.842], [6.237, 9.93, 11.744], [3.524, 10.715, 9.029], [3.621, 4.834, 13.881], [7.523, 3.422, 1.059], [3.369, 7.476, 7.035], [13.956, 12.48, 2.671]], "Sb": [[10.563, 3.816, 12.874], [7.454, 6.941, 9.602], [5.414, 1.216, 12.702], [0.699, 2.503, 9.256], [7.54, 13.294, 2.718], [4.732, 0.856, 9.447], [14.19, 6.677, 7.562], [9.319, 2.139, 9.906], [3.187, 12.266, 12.462], [10.616, 10.303, 10.527], [6.02, 3.96, 7.65], [8.797, 2.632, 5.257], [13.031, 9.202, 4.99], [2.534, 4.276, 6.227], [1.756, 3.169, 1.487], [12.337, 2.041, 5.819], [3.789, 0.404, 2.765], [13.477, 4.972, 14.183], [12.091, 12.692, 9.674], [8.988, 8.377, 4.704], [11.361, 13.328, 13.58], [14.118, 1.676, 2.89], [0.519, 11.486, 13.425], [8.561, 11.994, 9.306], [6.683, 9.786, 7.568], [0.872, 13.613, 6.372], [10.728, 5.822, 8.216], [10.989, 8.507, 0.706], [12.001, 10.027, 7.574], [2.478, 7.941, 2.256]], "Se": [[8.422, 2.397, 12.414], [11.969, 11.997, 1.487], [0.601, 6.097, 12.403], [14.081, 11.352, 8.302], [4.482, 12.652, 1.233], [6.592, 1.377, 7.71], [0.33, 2.707, 13.688], [3.048, 5.602, 8.496], [6.233, 1.028, 3.509], [3.629, 12.989, 4.702], [2.448, 8.804, 14.102], [2.352, 12.519, 9.965], [2.815, 1.729, 7.854], [5.213, 2.866, 0.464], [9.288, 5.272, 10.378], [12.631, 7.06, 9.56], [11.295, 2.18, 0.517], [4.883, 6.239, 12.254], [4.879, 3.025, 10.895], [6.001, 9.753, 14.11], [7.483, 4.519, 3.188], [8.06, 8.418, 11.616], [4.921, 4.044, 5.305], [1.432, 1.527, 4.888], [4.369, 9.03, 10.494], [7.781, 10.592, 5.388], [11.324, 7.38, 12.633], [0.877, 14.062, 1.496], [8.243, 4.815, 6.669], [9.701, 0.408, 3.273], [2.026, 9.315, 7.746], [0.548, 5.396, 2.06], [4.548, 6.321, 1.487], [13.622, 13.472, 12.242], [7.76, 8.338, 2.383], [4.977, 11.716, 7.469], [10.332, 11.008, 13.023], [1.159, 10.629, 2.904], [11.741, 2.609, 10.81], [10.78, 12.315, 7.293], [13.728, 3.983, 7.471], [10.975, 6.256, 2.166], [10.884, 9.874, 3.716], [5.64, 7.617, 6.446], [2.873, 0.515, 12.782], [13.585, 8.49, 0.858], [13.637, 0.593, 8.208], [4.474, 9.369, 3.333], [10.969, 3.815, 4.497], [6.689, 12.15, 11.309], [8.01, 13.947, 0.217], [10.236, 1.306, 7.099], [9.656, 13.952, 10.684], [2.153, 6.736, 5.116], [14.302, 9.818, 11.475], [12.368, 6.742, 5.635], [9.279, 8.008, 8.023], [8.053, 5.391, 14.114], [13.124, 12.999, 4.862]]}}, "structure_relaxed_by_dft": {"cubic_cell_side_angstrom": 14.65, "positions_angstrom": {"Ge": [[4.626, 8.017, 14.334], [9.171, 1.69, 1.244], [8.855, 6.35, 2.017], [3.422, 11.725, 3.096], [13.905, 8.172, 13.191], [6.445, 9.935, 11.975], [3.709, 10.749, 9.209], [3.823, 4.929, 14.616], [7.497, 3.592, 1.215], [3.464, 7.557, 7.126], [14.299, 12.831, 2.712]], "Sb": [[10.704, 3.99, 13.197], [7.86, 6.92, 9.857], [5.609, 0.853, 12.43], [0.36, 2.528, 9.222], [7.824, 13.632, 2.632], [4.986, 0.636, 9.628], [14.575, 6.795, 7.457], [9.697, 2.218, 10.27], [3.217, 12.223, 12.683], [10.872, 10.733, 10.871], [6.195, 3.911, 8.06], [8.936, 2.797, 5.48], [13.249, 9.643, 5.185], [2.622, 4.172, 6.458], [1.765, 3.37, 1.616], [12.536, 2.293, 5.782], [3.984, 0.387, 2.696], [13.882, 4.848, 14.248], [12.362, 13.086, 9.922], [9.24, 8.585, 4.786], [11.718, 13.642, 13.955], [14.355, 1.681, 2.752], [0.522, 11.638, 13.717], [8.754, 12.375, 9.648], [6.846, 9.888, 7.704], [0.852, 14.216, 6.336], [11.047, 6.185, 8.159], [11.263, 8.663, 0.695], [12.148, 10.346, 7.818], [2.599, 8.155, 2.49]], "Se": [[8.436, 2.826, 12.52], [12.383, 12.195, 1.48], [0.603, 6.297, 12.642], [14.246, 11.554, 8.665], [4.494, 12.851, 1.285], [7.191, 1.492, 8.43], [0.756, 2.767, 13.921], [3.081, 5.67, 8.593], [6.408, 0.97, 3.474], [3.679, 13.401, 4.74], [2.528, 9.058, 14.616], [2.526, 12.536, 10.164], [2.525, 1.909, 7.998], [5.345, 2.972, 0.478], [9.924, 5.472, 10.459], [13.0, 7.489, 9.379], [11.295, 2.447, 0.6], [4.842, 6.307, 12.756], [4.656, 2.811, 11.029], [6.121, 9.846, 14.341], [7.646, 4.733, 3.34], [8.316, 8.471, 11.862], [5.044, 3.573, 5.743], [1.283, 1.689, 4.806], [4.623, 9.048, 10.642], [7.911, 10.707, 5.5], [11.62, 7.594, 12.935], [0.897, 14.388, 1.469], [8.336, 4.899, 6.964], [9.837, 0.567, 3.269], [2.159, 9.378, 7.962], [0.334, 5.516, 1.908], [4.726, 6.651, 1.711], [13.935, 13.621, 12.544], [7.996, 8.514, 2.485], [5.059, 11.755, 7.546], [10.518, 11.403, 13.358], [1.152, 10.968, 3.064], [12.075, 2.547, 11.431], [10.975, 12.701, 7.58], [13.7, 4.18, 7.544], [11.203, 6.409, 2.126], [11.104, 10.137, 3.818], [5.783, 7.673, 6.706], [3.112, 0.13, 12.97], [13.864, 8.708, 0.872], [13.729, 0.587, 8.085], [4.47, 9.691, 3.565], [11.017, 4.021, 4.537], [6.84, 12.192, 11.634], [8.239, 14.407, 0.164], [10.555, 1.531, 7.183], [9.764, 14.325, 11.099], [2.335, 6.861, 5.176], [0.038, 9.934, 11.812], [12.783, 7.08, 5.538], [9.441, 8.275, 8.225], [8.145, 5.517, 14.547], [13.414, 13.399, 4.869]]}}, "run_times": ["melt and quench on a learned NEP in LAMMPS, and an anneal on PET-MAD-S 1.6, 6 runs (100 atoms): 703 to 1,019 s each on 4 vCPUs (AMD EPYC, Intel Xeon).", "r²SCAN+rVV10 relaxation in VASP, 6 runs (100 atoms): 694 to 2,453 s each on 16 vCPUs (AMD EPYC, Intel Xeon).", "r²SCAN response to a field in VASP, 4 runs (100 atoms): 1,309 to 2,782 s each on 16 vCPUs (AMD EPYC, Intel Xeon).", "r²SCAN+rVV10 force constants in VASP, 4 runs (100 atoms): 508 to 839 s each on 16 vCPUs (AMD EPYC, Intel Xeon).", "r²SCAN+rVV10 elastic constants in VASP, 6 runs (100 atoms): 622 to 2,221 s each on 16 vCPUs (AMD EPYC, Intel Xeon).", "HSE06 levels in VASP, 4 runs (100 atoms): 199 to 405 s each on 16 vCPUs (AMD EPYC).", "r²SCAN optical spectrum in VASP, 4 runs (100 atoms): 424 to 895 s each on 16 vCPUs (AMD EPYC, Intel Xeon)."]}